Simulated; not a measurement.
{"material": "amorphous SiO₂/largely crystalline HfO₂ with an oxide layer of 75% Ca and 25% Sc", "family": "dipole layers between amorphous silica and largely crystalline hafnia", "design": {"dopant": "Ca", "codopant": "Sc", "share": 25}, "added_cations_1e14_per_cm2": {"Ca": 5.44, "Sc": 1.81}, "method": "Learned potentials made this structure. NEP89 quenched the two films, and PET-MAD relaxed them, and then, with every mass set to 25 u, melted the middle of the stack at 5000 K, held it at 3200 K for 4.5 ps, cooled it to 1400 K in 9 ps and then to 100 K, and relaxed it. r²SCAN at 500 eV (PAW, Γ point, dipole correction) then relaxed it for up to 12 steps, towards 0.12 eV/Å. Atoms tagged 0 stayed where the potentials put them, and those tagged 2 moved as one body. The undoped stacks' and crystalline oxides' values were calculated beforehand in the DFT code, with the same PAW files. A threshold shift is the vacuum step of a blank, which is the same stack with a layer of HfO₂, less this stack's.", "check_against_measurements": "This method missed its check: for six elements, differences between mean shifts were 0.32 V off, where 0.25 was allowed and predicting no change gives 0.44. That supports a large change's direction, and not its size. The other quantities are unchecked. No measured shift was compared for Ca. Measured with Sc alone, in other stacks: −0.05 V for a whole film of its oxide, with fixed charge taken out (Adachi et al., ECS Transactions 11(4), 157, 2007).", "limits": "There is no silicon channel, gate metal or fixed charge, and the layer was put at the interface by hand. The potentials have no explicit long-range electrostatics. PET-MAD's energies favour large dipoles more than r²SCAN's do, so it probably exaggerates differences between layers. The slab's free faces can set its gap. The melt's height is fixed by an assumed volume for each oxide, which the added thickness mostly repeats.", "note": "This is one small glass. Its step scatters from glass to glass by 0.6 to 1.2 V, depending on the layer, so only the mean of many is a prediction. A state's shares are as the DFT code divides it among the atoms, and another division would give other shares.", "zero_of_the_shifts": "The blank only adds HfO₂ to HfO₂, which should shift nothing, yet its vacuum step lies 0.26 ± 0.05 V from that of the stack with no layer, for an unknown cause. So the zero of these shifts is unsure by about that much, and those from the blank were mostly more negative than the measured ones.", "threshold_shift_of_all_cells_V": {"mean": -0.64, "standard_error": 0.078, "cells": 128, "mean_from_the_stack_with_no_layer": -0.376}, "r2SCAN": {"vacuum_step_hafnia_less_silica_eV": -2.606, "slab_gap_eV": 2.424, "highest_filled_state_shares": {"O": 0.95, "Si": 0.04, "Hf": 0.0, "Ca": 0.01, "Sc": 0.0}, "lowest_empty_state_shares": {"O": 0.39, "Si": 0.0, "Hf": 0.61, "Ca": 0.0, "Sc": 0.0}, "threshold_shift_V": 0.983, "largest_force_left_eV_per_angstrom": 0.12, "dopants": {"Ca": {"effective_coordination_number": 4.73, "oxygen_bond_angstrom": 2.358, "share_of_its_oxygens_on_Si": 0.88, "share_of_its_oxygens_on_Hf": 0.33}, "Sc": {"effective_coordination_number": 4.43, "oxygen_bond_angstrom": 2.015, "share_of_its_oxygens_on_Si": 0.56, "share_of_its_oxygens_on_Hf": 0.44}}, "Si_O_Si_bridges": 39, "oxygens_on_one_Si": 18, "O_O_bonds": 0}, "structure_from_the_learned_potentials": {"cell_angstrom": [10.5, 10.5, 28.0], "elements": "O Si O Si O O O Si Si Si Si O O O O O O O Si O O O O O O O O Si Si O O O Si Si Si Si O O O O O Si O Si Si O O Si O O O Si Si Si O O Si O O O O O O O O O O Si Si O O Si O O O O Hf O Hf O Hf O O O O O O O Hf O O O O Hf O Hf Hf Hf Hf Hf O O O O O O O O Hf Hf O O O O O O O O Hf Hf O O Hf O Hf O O Hf O Hf O Hf O O Hf O Hf O Hf Hf O Hf O O Ca O O Ca O Sc O Ca O Ca Sc O Ca O O Ca O", "tags": "11100011011101111000110011011101001011001111000111100000000100000100000112211211111112122112122122112222121111211122211212222222211211212212112211111111111111111", "positions_angstrom": [[7.737, 8.833, 11.22], [3.025, 1.401, 14.442], [6.869, 2.335, 9.985], [8.991, 2.382, 6.13], [5.299, 9.043, 7.029], [9.316, 6.219, 5.044], [2.425, 9.252, 12.417], [7.922, 2.377, 14.284], [4.609, 7.704, 7.612], [2.065, 5.122, 11.245], [7.132, 3.184, 11.333], [1.613, 9.492, 8.516], [9.418, 9.768, 7.391], [9.486, 2.75, 14.19], [7.041, 5.338, 9.378], [2.5, 6.642, 11.108], [4.418, 5.135, 9.347], [3.86, 3.095, 7.917], [1.38, 1.75, 6.489], [6.755, 5.609, 5.036], [2.763, 4.343, 12.472], [4.33, 7.78, 9.17], [10.026, 8.776, 5.043], [5.055, 3.831, 5.778], [5.876, 4.276, 11.397], [8.884, 0.819, 9.583], [8.08, 2.36, 7.484], [5.706, 5.465, 10.245], [6.048, 7.58, 14.62], [0.431, 4.986, 11.743], [10.437, 7.407, 7.242], [8.625, 3.806, 11.272], [5.292, 5.45, 5.71], [2.692, 6.386, 6.061], [2.329, 0.315, 8.913], [8.342, 5.941, 8.67], [5.965, 6.792, 11.205], [9.654, 5.507, 9.51], [0.071, 2.704, 6.402], [8.96, 0.892, 5.425], [2.057, 4.441, 9.687], [1.728, 0.117, 11.998], [4.617, 7.112, 14.057], [9.461, 5.171, 11.09], [9.948, 10.167, 5.893], [8.339, 5.241, 7.229], [8.464, 3.611, 5.211], [7.65, 1.448, 8.804], [1.987, 1.283, 13.17], [0.096, 10.491, 12.144], [4.417, 2.185, 14.064], [4.161, 2.634, 6.395], [5.199, 0.071, 7.544], [8.218, 5.172, 5.61], [0.951, 0.298, 5.891], [2.693, 2.35, 5.723], [10.4, 7.28, 5.611], [2.547, 5.174, 7.154], [3.906, 0.121, 8.522], [10.209, 8.442, 9.716], [8.208, 7.57, 8.51], [5.4, 6.366, 7.077], [3.919, 6.022, 5.027], [6.625, 0.3, 8.252], [1.715, 1.569, 8.052], [2.202, 0.662, 10.529], [4.995, 1.237, 6.418], [9.597, 8.398, 8.241], [3.162, 4.442, 8.482], [3.12, 7.67, 6.955], [1.366, 6.71, 5.209], [7.387, 7.443, 11.871], [5.131, 7.885, 17.39], [1.796, 9.646, 22.969], [1.797, 6.148, 22.973], [7.101, 3.02, 15.521], [4.059, 4.424, 18.777], [1.794, 2.645, 22.969], [6.347, 9.627, 17.354], [0.124, 6.1, 19.357], [4.138, 0.91, 18.886], [1.568, 6.022, 15.148], [2.764, 4.397, 17.152], [5.325, 6.178, 19.348], [5.354, 10.018, 12.509], [4.201, 4.398, 20.96], [7.864, 0.412, 17.701], [9.451, 4.404, 20.958], [2.947, 7.897, 22.545], [5.367, 9.685, 19.267], [10.257, 9.59, 19.146], [9.454, 7.896, 20.96], [2.528, 7.924, 17.061], [2.943, 0.896, 22.542], [6.722, 0.899, 21.156], [1.53, 6.096, 17.062], [0.361, 9.646, 21.44], [5.612, 6.148, 21.444], [3.776, 7.942, 18.804], [9.328, 7.663, 18.854], [9.448, 0.902, 20.957], [1.476, 4.398, 21.155], [9.487, 9.65, 22.908], [9.485, 2.65, 22.909], [6.663, 6.498, 15.659], [9.489, 6.148, 22.915], [0.348, 0.979, 17.355], [10.495, 7.682, 17.275], [1.121, 9.421, 17.291], [9.511, 4.365, 18.862], [6.726, 4.399, 21.154], [0.167, 4.35, 17.189], [0.212, 2.675, 19.304], [8.2, 5.827, 18.515], [4.197, 0.897, 20.959], [7.048, 6.147, 22.972], [4.238, 9.649, 22.917], [5.373, 2.617, 19.313], [5.627, 0.36, 14.094], [8.193, 0.898, 22.541], [2.766, 9.879, 18.626], [4.238, 6.145, 22.913], [8.197, 7.897, 22.544], [1.481, 7.897, 21.153], [2.944, 4.395, 22.543], [7.045, 2.65, 22.971], [6.728, 7.896, 21.155], [5.608, 2.649, 21.443], [7.047, 9.646, 22.97], [9.402, 1.037, 18.773], [2.876, 2.479, 18.737], [5.609, 9.647, 21.444], [7.607, 8.192, 18.015], [8.255, 2.829, 18.512], [0.358, 2.648, 21.44], [5.597, 4.445, 17.447], [8.195, 4.398, 22.543], [1.472, 0.897, 21.153], [1.474, 2.781, 17.353], [0.36, 6.149, 21.444], [3.665, 10.483, 14.899], [6.47, 6.315, 17.604], [4.203, 7.903, 20.962], [4.235, 2.647, 22.912], [10.161, 0.513, 14.324], [7.016, 2.607, 12.86], [5.268, 0.925, 17.195], [2.602, 8.225, 14.48], [2.85, 6.161, 18.881], [9.316, 9.866, 10.765], [7.73, 0.744, 14.393], [4.22, 8.404, 11.362], [6.111, 9.134, 15.313], [1.865, 7.49, 9.109], [6.577, 2.587, 17.398], [2.067, 2.254, 15.484], [0.913, 4.134, 13.97], [0.965, 9.613, 15.407], [8.598, 6.352, 11.762], [4.705, 4.446, 13.546], [7.148, 7.633, 13.438]]}, "structure_after_r2SCAN": {"cell_angstrom": [10.5, 10.5, 28.0], "elements": "O Si O Si O O O Si Si Si Si O O O O O O O Si O O O O O O O O Si Si O O O Si Si Si Si O O O O O Si O Si Si O O Si O O O Si Si Si O O Si O O O O O O O O O O Si Si O O Si O O O O Hf O Hf O Hf O O O O O O O Hf O O O O Hf O Hf Hf Hf Hf Hf O O O O O O O O Hf Hf O O O O O O O O Hf Hf O O Hf O Hf O O Hf O Hf O Hf O O Hf O Hf O Hf Hf O Hf O O Ca O O Ca O Sc O Ca O Ca Sc O Ca O O Ca O", "tags": "11100011011101111000110011011101001011001111000111100000000100000100000112211211111112122112122122112222121111211122211212222222211211212212112211111111111111111", "positions_angstrom": [[7.812, 8.782, 11.575], [2.823, 0.962, 14.394], [6.798, 2.339, 9.933], [8.991, 2.382, 6.13], [5.299, 9.043, 7.029], [9.316, 6.219, 5.044], [2.211, 9.122, 12.154], [7.685, 2.111, 14.217], [4.609, 7.704, 7.612], [2.048, 4.969, 11.236], [7.077, 3.148, 11.291], [1.612, 9.458, 8.47], [9.418, 9.768, 7.391], [9.272, 2.365, 14.158], [7.053, 5.276, 9.352], [2.383, 6.52, 11.19], [4.398, 5.14, 9.359], [3.86, 3.095, 7.917], [1.38, 1.75, 6.489], [6.755, 5.609, 5.036], [2.77, 4.106, 12.388], [4.3, 7.747, 9.166], [10.026, 8.776, 5.043], [5.055, 3.831, 5.778], [5.868, 4.282, 11.384], [8.838, 0.839, 9.604], [8.08, 2.36, 7.484], [5.718, 5.449, 10.207], [5.646, 7.162, 14.357], [0.413, 4.77, 11.7], [10.437, 7.407, 7.242], [8.59, 3.718, 11.278], [5.292, 5.45, 5.71], [2.692, 6.386, 6.061], [2.317, 0.289, 8.865], [8.342, 5.941, 8.67], [6.035, 6.806, 11.082], [9.653, 5.467, 9.5], [0.071, 2.704, 6.402], [8.96, 0.892, 5.425], [2.046, 4.38, 9.661], [1.602, 0.055, 11.857], [4.281, 7.078, 13.55], [9.456, 5.062, 11.06], [9.948, 10.167, 5.893], [8.339, 5.241, 7.229], [8.464, 3.611, 5.211], [7.628, 1.459, 8.785], [1.962, 1.189, 13.022], [-0.024, 10.505, 12.092], [4.244, 1.78, 14.247], [4.161, 2.634, 6.395], [5.199, 0.071, 7.544], [8.218, 5.172, 5.61], [0.951, 0.298, 5.891], [2.693, 2.35, 5.723], [10.4, 7.28, 5.611], [2.547, 5.174, 7.154], [3.906, 0.121, 8.522], [10.185, 8.454, 9.726], [8.208, 7.57, 8.51], [5.4, 6.366, 7.077], [3.919, 6.022, 5.027], [6.625, 0.3, 8.252], [1.715, 1.569, 8.052], [2.103, 0.679, 10.453], [4.995, 1.237, 6.418], [9.597, 8.398, 8.241], [3.162, 4.442, 8.482], [3.12, 7.67, 6.955], [1.366, 6.71, 5.209], [7.4, 7.3, 11.923], [4.586, 7.324, 17.113], [1.223, 9.05, 22.696], [1.224, 5.552, 22.7], [6.85, 2.739, 15.453], [3.496, 3.841, 18.513], [1.221, 2.05, 22.696], [5.834, 9.047, 17.18], [-0.46, 5.51, 19.102], [3.601, 0.347, 18.612], [1.159, 5.46, 14.872], [2.211, 3.807, 16.91], [4.8, 5.596, 19.06], [5.248, 9.906, 12.339], [3.628, 3.802, 20.686], [7.368, -0.216, 17.469], [8.878, 3.808, 20.685], [2.374, 7.301, 22.271], [4.806, 9.1, 19.029], [9.738, 8.985, 18.885], [8.881, 7.3, 20.687], [1.997, 7.338, 16.827], [2.37, 0.3, 22.268], [6.149, 0.303, 20.883], [1.008, 5.514, 16.754], [-0.212, 9.05, 21.166], [5.039, 5.552, 21.17], [3.23, 7.364, 18.524], [8.798, 7.063, 18.554], [8.874, 0.307, 20.684], [0.903, 3.802, 20.882], [8.914, 9.054, 22.634], [8.912, 2.054, 22.636], [5.836, 5.837, 15.293], [8.916, 5.552, 22.642], [-0.224, 0.392, 17.036], [9.96, 7.1, 16.976], [0.612, 8.827, 16.989], [8.942, 3.776, 18.574], [6.153, 3.803, 20.88], [-0.361, 3.789, 16.955], [-0.32, 2.082, 19.031], [7.672, 5.211, 18.091], [3.624, 0.302, 20.686], [6.475, 5.552, 22.699], [3.665, 9.053, 22.644], [4.839, 2.042, 19.056], [5.384, -0.064, 14.054], [7.62, 0.302, 22.268], [2.238, 9.335, 18.322], [3.665, 5.549, 22.639], [7.624, 7.301, 22.27], [0.908, 7.301, 20.88], [2.37, 3.8, 22.27], [6.472, 2.054, 22.697], [6.155, 7.3, 20.882], [5.035, 2.053, 21.17], [6.474, 9.05, 22.697], [8.885, 0.433, 18.507], [2.338, 1.914, 18.535], [5.036, 9.051, 21.171], [7.051, 7.554, 17.755], [7.71, 2.202, 18.334], [-0.215, 2.052, 21.167], [5.015, 3.856, 17.177], [7.622, 3.802, 22.27], [0.899, 0.301, 20.879], [0.923, 2.205, 17.16], [-0.213, 5.553, 21.17], [3.36, 9.97, 14.657], [5.89, 5.72, 17.288], [3.63, 7.307, 20.689], [3.662, 2.051, 22.638], [9.793, 0.114, 14.258], [6.866, 2.535, 12.801], [4.792, 0.368, 16.965], [2.119, 7.726, 13.98], [2.313, 5.578, 18.622], [9.215, 9.841, 10.747], [7.418, 0.486, 14.287], [4.142, 8.228, 11.363], [5.806, 8.642, 15.16], [1.851, 7.483, 9.147], [6.062, 2.053, 17.176], [1.734, 1.571, 15.451], [0.812, 3.521, 13.656], [0.55, 9.027, 15.111], [8.647, 6.266, 11.753], [4.726, 3.938, 13.512], [6.995, 7.148, 13.471]]}, "run_times": ["melt and quench of 2 cells with the learned potential PET-MAD, 64 runs (161 atoms): 2,062 to 7,058 s each on 4 vCPUs (AMD EPYC, Intel Xeon).", "r²SCAN relaxation, 128 runs (161 atoms): 92 to 856 s each on 16 vCPUs (AMD EPYC, Intel Xeon).", "HSE06 single point, 4 runs (161 atoms): 427 to 442 s each on 16 vCPUs (AMD EPYC)."]}